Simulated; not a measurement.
{"formula": "PON", "space_group": "P3_2", "property": "band gap", "method": {"name": "HSE06, without phonons or spin–orbit coupling, but for the values that name the coupling", "program": "dft"}, "notes": ["HSE06's band edges were sought on its k-mesh, at points where the ground state's bands lie at or near their edges, and where its own levels pointed to a narrower gap. So a place that symmetry doesn't fix is usually taken from those bands, and is only rough.", "Coordinates of k are in the reciprocal axes of the conventional cell."], "structure": {"cell": {"a": 4.713, "c": 5.229}, "sites": [["P", "3a", 0.0132, 0.4722, 0], ["O", "3a", 0.4255, 0.2856, 0.4344], ["N", "3a", 0.12, 0.7333, 0.2167]], "relaxed_in": "r²SCAN", "starting_structure": "a calculated one from the Alexandria database"}, "values": {"band_gap_eV": 7.17, "gap_type": "indirect", "valence_top_at": "M", "conduction_bottom_at": "near k = (0.22, −0.04, 0.17)", "least_direct_gap_eV": 7.42, "least_direct_gap_at": "near k = (0.28, −0.11, 0.18)", "band_gap_with_spin_orbit_eV": 7.16}, "ground_state": {"method": "r²SCAN", "program": "dft", "energy_above_hull_meV_per_atom": 27, "band_gap_eV": 6.19, "magnetic_order": "none"}, "notes_on_the_results": {"notes": ["The gap with spin–orbit coupling is HSE06's, less the 0.01 eV that the coupling takes from the gap in r²SCAN on this structure.", "The remaining notes are on the crystal's structure and ground state.", "The crystal lies 27 meV per atom above another structure of this formula, one from the Materials Project in space group I2_12_12_1."], "on_the_method": {"known_error": "In our tests on 19 crystals other than halides to which it gave over 6 eV, HSE06 missed the measured gap, mostly an edge of absorption, by 0.65 eV on average, and was usually too narrow."}}, "run_times": {"this_property": ["HSE06 single point with band energies (9 atoms, 4×4×4 k-mesh, bands at 2 k-points): 10 s on 16 vCPUs (AMD EPYC).", "r²SCAN+SOC single point with band energies (9 atoms, 5×5×5 k-mesh, with a search for the band edges over many further k-points): 9 s on 16 vCPUs (AMD EPYC).", "Together these used 5.1 vCPU-minutes.", "Of these, the runs added for a study of the band edges with spin–orbit coupling (methods run: r²SCAN+SOC) used 2.4 vCPU-minutes.", "A calculation may also rest on runs that weren't added for it."]}}